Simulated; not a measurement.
{"conductor": "Ru (hcp)", "grain_boundary": "asymmetric 22° boundary (10 -9 -1 7)/(5 -11 6 7)", "guest": "O", "series": ["One O atom in each repeat of the asymmetric 22° boundary (10 -9 -1 7)/(5 -11 6 7) of Ru (hcp)"], "method_of_the_energies": "Plane-wave PAW DFT in our DFT code, at 0 K, without vibrations or spin–orbit coupling. The periodic cell has 272 atoms, and two boundaries about 16 Å apart, which an inversion makes alike. r²SCAN relaxed its atoms (to 0.015 eV/Å, on a coarser mesh, and without the program's test for saddles) and its third vector. The energies are single points on a mesh of 18 k-points in the whole zone, in a single layer along the normal, with a Gaussian smearing of 0.15 eV extrapolated to none, and with the search for lower electronic states on. Those in PBEsol and RPBE are on r²SCAN's structures, scaled evenly to each method's own bulk volume. The plane waves fade out smoothly around 540 eV in r²SCAN, 510 eV in PBEsol and 510 eV in RPBE. The segregation energy is the cost of moving the guest to the boundary from the perfect crystal, so a negative one favours the boundary. In the perfect crystal the guest has the lowest of 3 forms that r²SCAN relaxed, in holes that a learned potential proposed or in an atom's place. That cell is fixed, and has 144 sites and 66 k-points. Any of the host's atoms that are gained or lost count at the bulk's energy. The clean boundary has the same cutoffs and k-points.", "method_of_the_resistance": "Landauer transmission at zero bias between two semi-infinite perfect crystals, from plane-wave PAW DFT in our DFT code, in r²SCAN, PBEsol and LAK (the meta-GGA of Lebeda, Aschebrock and Kümmel), all on one structure. The junction's potential comes from a slab of 400 atoms, with about 15 Å or more of each crystal, k-points that span 38 Å or more, a Gaussian smearing of 0.1 eV and no search for lower electronic states. Each crystal's potential comes from a bulk run of its own. The plane waves fade out smoothly around 540 eV in r²SCAN, 510 eV in PBEsol and 570 eV in LAK. The conductance per area, G, is averaged over the electrons' energies at 300 K, with the atoms at rest, and is summed over 50 inequivalent k-points in r²SCAN, on a fixed mesh of 12×8. With G₁ and G₂ the perfect crystals' ballistic conductances, the specific resistance is 1/G − (1/G₁ + 1/G₂)/2, a formula that takes the arriving electrons' directions to be randomised. 1 fΩ m² is 10⁻¹⁵ Ω m². The junction is one boundary of the periodic cell, cut midway to the next on each side, and not relaxed again. The program's second, refined self-consistent run was left out.", "structure_found_by": "The clean boundary is the lowest that r²SCAN relaxed after a search on learned potentials. The learned potential PET-MAD relaxed one O atom in each of 159 of the boundary's holes, which gave 136 unlike sites that lie within 4 Å of its plane and beside a disturbed atom. This series takes that potential's three lowest, and others spread evenly over its ranks. This one was number 70 from the lowest, and r²SCAN relaxed it, with no annealing. The guests repeat with the cell.", "tests": "For three lone O and C atoms at such boundaries in Ru and Cu, finer meshes at the boundary changed the segregation energy by at most 0.025 eV (2.5%). A finer sum over k-points, with 15 Å of each crystal in place of 11, changed the added resistance by at most 3% of itself. Thicker grains weren't tested with a guest. Without one, grains about 1.7 times as thick changed the resistance by 7% in MoSi2, by 4% in Cu and by under 2% in seven other conductors. On 15 ordered grain boundaries in 11 conductors, 25 Å of each crystal in the slab changed the resistance by at most 0.5%. As a second code, SIESTA with TBtrans repeated 21 of our smaller general boundaries and faults in PBEsol, on the same structures and by the same formula. Of those, 9 had guests, and all were drawn at random. Our DFT code's whole resistance differed from SIESTA's by a median 0.9%, and by at most 19%.", "lab_check": "We found no usable measurement of what a known amount of an impurity adds to a boundary's resistance. On elemental metals' clean boundaries this method missed its lab check, as in earlier studies, since real polycrystals resisted up to several times as much. These energies haven't been compared with measurements.", "geometry": {"chosen": "At random, from the boundaries with unlike planes on the two sides that fit a small periodic cell, are turned by over 15° and lie over 10° from a symmetric one. It stands for a general boundary, but isn't a draw from a real film's.", "lower grain": {"plane": "(10 -9 -1 7)", "along_x": "[-1 -4 5 -3]"}, "upper grain": {"plane": "(5 -11 6 7)", "along_x": "[-4 -1 5 -3]"}, "disorientation_deg": 22, "that_smallest_equivalent_rotation's_axis_from_the_boundary's_normal_deg": 68, "largest_strain_of_either_grain_in_the_plane_percent": 0.0, "r²SCAN_lattice_constants_A": [2.704, 2.704, 4.262]}, "guests_per_nm2": 0.84, "segregation_energy_eV": {"r²SCAN": -0.91, "PBEsol": -1.0, "RPBE": -0.86}, "resistance": {"r²SCAN": {"specific_resistance_fOhm_m2": 0.729, "conductance_per_fOhm_m2": 0.7365, "perfect_crystal's_ballistic_conductance_per_fOhm_m2": {"lower grain": 1.57, "upper grain": 1.61}, "percent_of_channels_reflected": {"lower grain": 53.1, "upper grain": 54.2}, "percent_that_must_reflect_for_want_of_a_channel_at_the_same_wavevector_of_this_cell": {"lower grain": 2.0, "upper grain": 4.0}, "change_in_the_resistance_on_every_other_k_point_percent": -0.1}, "PBEsol": {"specific_resistance_fOhm_m2": 0.733, "conductance_per_fOhm_m2": 0.7321, "perfect_crystal's_ballistic_conductance_per_fOhm_m2": {"lower grain": 1.56, "upper grain": 1.6}, "percent_of_channels_reflected": {"lower grain": 53.1, "upper grain": 54.2}, "percent_that_must_reflect_for_want_of_a_channel_at_the_same_wavevector_of_this_cell": {"lower grain": 2.0, "upper grain": 5.0}, "change_in_the_resistance_on_every_other_k_point_percent": -0.1}, "LAK": {"specific_resistance_fOhm_m2": 0.732, "conductance_per_fOhm_m2": 0.7355, "perfect_crystal's_ballistic_conductance_per_fOhm_m2": {"lower grain": 1.57, "upper grain": 1.61}, "percent_of_channels_reflected": {"lower grain": 53.3, "upper grain": 54.4}, "percent_that_must_reflect_for_want_of_a_channel_at_the_same_wavevector_of_this_cell": {"lower grain": 2.0, "upper grain": 4.0}, "change_in_the_resistance_on_every_other_k_point_percent": 0.0}}, "its_range_across_methods_as_percent_of_their_mean": 0.6, "resistivity_that_one_such_boundary_across_a_line_every_10_nm_would_add_uOhm_cm": {"r²SCAN": 7.29, "PBEsol": 7.33, "LAK": 7.32}, "the_clean_boundary": {"r²SCAN_energy_J_m2": 2.03, "specific_resistance_fOhm_m2": {"r²SCAN": 0.662, "PBEsol": 0.668, "LAK": 0.664}}, "added_resistance": {"fOhm_m2": {"r²SCAN": 0.066, "PBEsol": 0.066, "LAK": 0.068}, "as_percent_of_the_clean": {"r²SCAN": 10.0, "PBEsol": 9.8, "LAK": 10.2}, "agreement": "Every method has the resistance rise.", "fOhm_m2_on_every_other_k_point": {"r²SCAN": 0.068, "PBEsol": 0.067, "LAK": 0.069}}, "the_boundary": {"about": "In r²SCAN, against the perfect crystal with as many atoms. An atom is disturbed if its dozen or so nearest neighbours lie, as a root mean square, over 0.26 Å from their places on either side. Those counts, the distances and the holes are of the host's atoms alone. A guest's neighbours reach to 1.25 times its shortest bond to another element, allowing for the atoms' sizes.", "guests": [{"height_over_the_boundary's_plane_A": -1.3, "neighbours_A": [["Ru", 1.98], ["Ru", 1.98], ["Ru", 2.03], ["Ru", 2.04]], "Voronoi_volume_A3": 10.2, "Bader_charge_e": -0.98}], "the_guest_in_the_bulk": {"sort": "an added atom", "neighbours_A": [["Ru", 1.88], ["Ru", 1.91], ["Ru", 1.91], ["Ru", 1.91]], "Voronoi_volume_A3": 9.9, "Bader_charge_e": -0.98}, "farthest_that_a_host_atom_moved_A": 0.78, "with_the_guests": {"repeat's_area_A2": 118.5, "excess_volume_A3_per_A2": 0.33, "disturbed_atoms_per_nm2": 36.3, "thickness_of_their_layer_A": 5.9, "change_in_pairs_within_3.24_A_per_nm2": {"Ru–Ru": -16.0}, "shortest_distances_A": {"Ru–Ru": {"here": 2.37, "in_the_bulk": 2.64}}, "roomiest_hole's_distance_to_its_atoms_A": {"here": 2.17, "in_the_bulk": 1.89}}, "clean": {"repeat's_area_A2": 118.5, "excess_volume_A3_per_A2": 0.27, "disturbed_atoms_per_nm2": 32.1, "thickness_of_their_layer_A": 5.0, "change_in_pairs_within_3.24_A_per_nm2": {"Ru–Ru": -13.5}, "shortest_distances_A": {"Ru–Ru": {"here": 2.38, "in_the_bulk": 2.64}}, "roomiest_hole's_distance_to_its_atoms_A": {"here": 2.12, "in_the_bulk": 1.89}}}, "structure": {"repeat_in_the_plane_A": [[8.3278, 0.0, 0.0], [3.4715, 14.2352, 0.0]], "lower_crystal": {"fills_the_heights_below_A": 0.0, "vectors_A": [[-8.3278, 0.0, 0.0], [-3.4715, -14.2352, 0.0], [-2.1951, 1.5626, 0.2277]], "atoms_A": [["Ru", 7.104, 7.653, -0.095], ["Ru", 6.452, 6.411, 2.144]]}, "atoms_between_A": [["Ru", 4.686, 6.593, 0.104], ["Ru", 4.907, 9.233, 0.166], ["Ru", 2.498, 8.163, 0.322], ["Ru", 2.715, 10.802, 0.398], ["Ru", 8.644, 9.714, 0.547], ["Ru", 8.856, 12.342, 0.587], ["Ru", 6.45, 11.287, 0.797], ["Ru", 6.651, 13.908, 0.835], ["Ru", 0.977, 1.233, 1.039], ["Ru", 4.24, 12.849, 1.056], ["Ru", 6.913, 0.144, 1.208], ["Ru", 7.136, 2.792, 1.243], ["Ru", 4.914, 4.346, 1.465], ["Ru", 4.728, 1.715, 1.472], ["Ru", 2.491, 3.275, 1.698], ["Ru", 2.721, 5.947, 1.71], ["Ru", 8.655, 4.857, 1.936], ["Ru", 8.851, 7.509, 1.957], ["Ru", 6.46, 6.408, 2.073], ["Ru", 6.67, 9.024, 2.154], ["Ru", 4.271, 7.976, 2.387], ["Ru", 4.466, 10.622, 2.464], ["Ru", 10.374, 9.556, 2.653], ["Ru", 10.61, 12.198, 2.72], ["Ru", 8.211, 11.048, 2.801], ["Ru", 8.432, 13.705, 2.845], ["Ru", 6.011, 12.664, 3.094], ["Ru", 2.722, 1.053, 3.121], ["Ru", 8.897, 2.614, 3.373], ["Ru", 0.342, -0.006, 3.383], ["Ru", 6.48, 1.482, 3.447], ["Ru", 6.635, 4.175, 3.456], ["Ru", 4.517, 5.708, 3.668], ["Ru", 4.284, 3.067, 3.709], ["Ru", 2.097, 4.668, 3.898], ["Ru", 2.231, 7.364, 3.997], ["Ru", 8.137, 6.263, 4.135], ["Ru", 8.409, 8.895, 4.342], ["Ru", 6.036, 7.74, 4.346], ["Ru", 6.222, 10.377, 4.37], ["Ru", 3.759, 9.417, 4.683], ["Ru", 4.042, 12.031, 4.791], ["Ru", 7.853, 12.393, 4.952], ["Ru", 9.98, 11.017, 5.042], ["Ru", 4.479, 0.827, 5.085], ["Ru", 10.245, 13.646, 5.214], ["O", 3.464, 5.272, 5.291], ["Ru", 5.582, 14.056, 5.397], ["Ru", 2.326, 2.372, 5.409], ["Ru", 8.44, 4.103, 5.442], ["Ru", 6.302, 2.764, 5.56], ["Ru", 3.959, 7.142, 5.9], ["Ru", 6.294, 5.378, 6.123], ["Ru", 8.421, 1.37, 6.301], ["Ru", 9.573, 6.382, 6.311], ["Ru", 4.2, 3.852, 6.466], ["Ru", 10.138, 8.925, 6.489], ["Ru", 5.663, 9.023, 6.49], ["Ru", 5.972, 11.671, 6.587], ["Ru", 7.773, 8.07, 7.016], ["Ru", 3.532, 10.8, 7.054], ["Ru", 7.954, 13.402, 7.126], ["Ru", 1.559, 3.993, 7.332], ["Ru", 4.104, 13.317, 7.405], ["Ru", 5.129, 1.615, 7.486], ["Ru", 8.258, 10.787, 7.607], ["Ru", 7.209, 3.343, 7.864], ["Ru", 2.587, 0.873, 7.881], ["Ru", 3.301, 5.765, 7.923], ["Ru", 3.85, 8.386, 8.159], ["Ru", 10.132, 12.529, 8.198], ["Ru", 7.863, 5.818, 8.261], ["Ru", 5.82, 10.127, 8.672], ["Ru", 7.355, 0.847, 8.698], ["Ru", 3.472, 3.234, 8.722], ["Ru", 9.753, 7.521, 8.73], ["Ru", 5.485, 4.999, 8.93], ["Ru", 6.428, 12.638, 8.99], ["Ru", 10.401, 10.051, 9.097], ["Ru", 1.003, 2.517, 9.298], ["Ru", 6.061, 7.556, 9.358], ["Ru", 4.967, 0.044, 9.525], ["Ru", 4.037, 11.745, 9.632], ["Ru", 1.658, 5.072, 9.742], ["Ru", 8.029, 9.238, 9.811], ["Ru", 5.67, 2.562, 9.93], ["Ru", 1.23, 0.049, 10.051], ["Ru", 3.667, 6.758, 10.2], ["Ru", 8.634, 11.75, 10.241], ["Ru", 7.612, 4.232, 10.4], ["Ru", 4.287, 9.281, 10.596], ["Ru", 3.23, 1.679, 10.676], ["Ru", 8.237, 6.769, 10.76], ["Ru", 10.61, 13.441, 10.764], ["Ru", 3.891, 4.239, 11.045], ["Ru", 6.251, 10.977, 11.067], ["Ru", 7.802, 1.726, 11.25], ["Ru", 10.212, 8.446, 11.259], ["Ru", 5.846, 5.946, 11.481], ["Ru", 6.906, 13.469, 11.495], ["Ru", 10.845, 10.975, 11.653], ["Ru", 1.462, 3.424, 11.747], ["Ru", 6.479, 8.46, 11.869], ["Ru", 5.406, 0.919, 12.001], ["Ru", 4.488, 12.659, 12.173], ["Ru", 2.117, 5.969, 12.185], ["Ru", 8.441, 10.151, 12.363], ["Ru", 6.065, 3.467, 12.406], ["Ru", 1.664, 0.929, 12.615], ["Ru", 4.083, 7.662, 12.672], ["Ru", 9.101, 12.669, 12.809], ["Ru", 8.034, 5.151, 12.885], ["Ru", 4.72, 10.189, 13.069], ["Ru", 3.652, 2.635, 13.118], ["Ru", 8.678, 7.682, 13.277], ["Ru", 7.599, 0.126, 13.323], ["Ru", 4.311, 5.172, 13.531], ["Ru", 6.694, 11.87, 13.565], ["Ru", 8.257, 2.66, 13.754], ["Ru", 2.314, 9.366, 13.768], ["Ru", 3.876, 0.158, 13.994], ["Ru", 6.277, 6.862, 13.996], ["Ru", 2.964, 11.886, 14.187], ["Ru", 1.9, 4.356, 14.253], ["Ru", 6.922, 9.387, 14.409], ["Ru", 5.85, 1.852, 14.485], ["Ru", 2.543, 6.89, 14.662], ["Ru", 4.938, 13.576, 14.696], ["Ru", 6.501, 4.379, 14.898], ["Ru", 8.889, 11.077, 14.904], ["Ru", 2.125, 1.871, 15.119], ["Ru", 4.514, 8.576, 15.148], ["Ru", 9.542, 13.604, 15.335], ["Ru", 8.465, 6.067, 15.376], ["Ru", 5.165, 11.101, 15.57], ["Ru", 4.097, 3.561, 15.622]], "upper_crystal": {"fills_the_heights_above_A": 15.7, "vectors_A": [[-8.3278, 0.0, 0.0], [-3.4715, -14.2352, 0.0], [-4.3766, -2.5046, 0.2277]], "atoms_A": [["Ru", 10.647, 9.365, 13.784], ["Ru", 9.118, 8.594, 15.795]]}}, "run_times": ["relaxations of the guest in the boundary's holes, on the learned potential PET-MAD (272 atoms): 1,185 s on 32 vCPUs (AMD EPYC).", "r²SCAN relaxation of the boundary with its guest, in our DFT code (272 atoms): 22 s on one H200.", "r²SCAN single points of the grains' perfect crystals, in our DFT code, 2 runs (2 atoms): 7 to 12 s each on one H200.", "r²SCAN relaxation of the clean boundary, in our DFT code (270 atoms): 11 s on one H200.", "relaxations of the guest in the perfect crystal's holes, on the learned potential PET-MAD (145 atoms): 95 s on 16 vCPUs (Intel Xeon).", "r²SCAN relaxation of the guest in the perfect crystal, in our DFT code, 3 runs (144 to 145 atoms): 184 to 344 s each on 16 vCPUs (AMD EPYC).", "r²SCAN single point of the perfect supercell, in our DFT code (144 atoms): 56 s on 16 vCPUs (AMD EPYC).", "r²SCAN single point of the guest in the perfect crystal, in our DFT code (145 atoms): 90 s on one H200.", "r²SCAN single point of the perfect supercell, in our DFT code (144 atoms): 72 s on one H200.", "PBEsol relaxation of the bulk, in our DFT code (2 atoms): 8 s on 16 vCPUs (AMD EPYC).", "PBEsol single point of the guest in the perfect crystal, in our DFT code (145 atoms): 56 s on one H200.", "PBEsol single point of the perfect supercell, in our DFT code (144 atoms): 40 s on one H200.", "RPBE relaxation of the bulk, in our DFT code (2 atoms): 9 s on 16 vCPUs (AMD EPYC).", "RPBE single point of the guest in the perfect crystal, in our DFT code (145 atoms): 57 s on one H200.", "RPBE single point of the perfect supercell, in our DFT code (144 atoms): 44 s on one H200.", "r²SCAN single point of the bicrystal with its guests, in our DFT code (272 atoms): 164 s on one H200.", "PBEsol single point of the bicrystal with its guests, in our DFT code (272 atoms): 89 s on one H200.", "PBEsol single points of the grains' perfect crystals, in our DFT code (2 atoms): 11 s on one H200.", "RPBE single point of the bicrystal with its guests, in our DFT code (272 atoms): 93 s on one H200.", "RPBE single points of the grains' perfect crystals, in our DFT code (2 atoms): 26 s on one H200.", "r²SCAN single point of the bicrystal, in our DFT code (270 atoms): 165 s on one H200.", "PBEsol single point of the bicrystal, in our DFT code (270 atoms): 92 s on one H200.", "RPBE single point of the bicrystal, in our DFT code (270 atoms): 92 s on one H200.", "r²SCAN transmission in our DFT code, 2 runs (399 to 400 atoms): 454 to 464 s each on one H200.", "PBEsol transmission in our DFT code, 2 runs (399 to 400 atoms): 398 to 405 s each on one H200.", "LAK transmission in our DFT code, 2 runs (399 to 400 atoms): 492 to 567 s each on one H200.", "r²SCAN relaxation of the boundary with its guests taken out again, in our DFT code (270 atoms): 23 s on one H200."]}